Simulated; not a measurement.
{"formula": "KRaPS4", "space_group": "Pnma", "property": "relaxed structure and formation energy", "method": {"name": "r²SCAN+rVV10", "program": "dft", "known_error": "On compounds with a large volume per atom in our tests, it missed measured formation enthalpies by 0.06 eV per atom and volumes by 1.7% on average."}, "notes": ["A learned potential took the relaxation's first steps, and DFT finished it. No distortion of lower symmetry was looked for, except any that an order of spins or orbitals brings, so the crystal may be unstable against one.", "The values with spin–orbit coupling rest on a further run, with no atom moved. All the others leave it out.", "The hull is built from a list of measured and predicted phases of these elements, in the same method. Most of those were relaxed by a learned potential and then loosely by DFT, which in a few left the potential's cell as it was.", "A label such as S1 counts that element's sites, in the structure's order.", "The formation energy is relative to bcc K, bcc Ra, black P (measured enthalpies usually start from red P or else from white P, which lies higher) and orthorhombic S₈.", "Our list of phases has no other structure of this formula, so none was compared.", "Nearly all the compounds of Ra from which the hull is built are copies of like elements' compounds, so a missing competing phase is likelier than usual.", "Radium has no stable isotope, so this crystal is radioactive.", "The gap in r²SCAN+rVV10 is typically 20 to 30% too narrow, by our tests."], "structure": {"cell": {"a": 12.047, "b": 6.735, "c": 10.011}, "sites": [["K", "4c", 0.123, 0.25, 0.1726], ["Ra", "4c", 0.1409, 0.25, 0.6163], ["P", "4c", 0.3165, 0.25, 0.8992], ["S", "4c", 0.4119, 0.25, 0.0704], ["S", "4c", 0.4088, 0.25, 0.7272], ["S", "8d", 0.2175, 0.0044, 0.897]], "relaxed_in": "r²SCAN+rVV10", "before_relaxation": {"source": "a guess, made by putting other elements into another crystal's structure, with its cell estimated from like compounds, by learned potentials and a fit to DFT's volumes", "space_group": "Pnma", "cell": {"a": 12.316, "b": 6.803, "c": 9.987}, "sites": [["K", "4c", 0.1211, 0.25, 0.1621], ["Ra", "4c", 0.1343, 0.25, 0.6086], ["P", "4c", 0.3149, 0.25, 0.8916], ["S", "4c", 0.4049, 0.25, 0.0661], ["S", "4c", 0.4086, 0.25, 0.7225], ["S", "8d", 0.218, 0.0065, 0.8878]]}}, "values": {"formation_energy_eV_per_atom": -1.366, "energy_above_hull_meV_per_atom": 6, "cohesive_energy_eV_per_atom": 4.0, "band_gap_eV": 2.65, "gap_is_direct": true, "least_direct_gap_eV": 2.65, "density_g_per_cm3": 3.47, "volume_Å3_per_atom": 29.01, "magnetic_order": "none", "formation_energy_with_spin_orbit_eV_per_atom": -1.365, "band_gap_with_spin_orbit_eV": 2.65, "least_direct_gap_with_spin_orbit_eV": 2.65, "dimensions_of_bonding": 3, "is_polar": false, "nearest_neighbours_Å": {"P–S": 2.04, "Ra–S": 3.2, "K–S": 3.41}, "neighbours": {"K": "8 S at 3.41 to 3.63 Å", "Ra": "9 S at 3.20 to 3.46 Å", "P": "4 S (2 at 2.04, 1 at 2.05 and 1 at 2.06 Å)", "S1": "1 P at 2.06 Å, 3 Ra (1 at 3.33 and 2 at 3.46 Å) and 2 K at 3.62 and 3.63 Å", "S2": "1 P at 2.05 Å, 2 Ra at 3.20 and 3.41 Å and 2 K at 3.43 Å", "S3": "1 P at 2.04 Å, 2 Ra at 3.27 and 3.39 Å and 2 K at 3.41 and 3.42 Å"}, "shortest_distances_of_other_pairs_Å": {"Ra–P": 3.54, "K–P": 3.59}, "lowest_mixture_of_other_formulas": [{"formula": "Ra3P2S8", "space_group": "P-3m1", "share_of_atoms": 0.619, "formation_energy_eV_per_atom": -1.481, "structure_is_by_analogy": true}, {"formula": "K3PS4", "space_group": "Pnma", "share_of_atoms": 0.381, "formation_energy_eV_per_atom": -1.195, "structure_is_from": "the Materials Project"}], "energy_above_that_mixture_meV_per_atom": 6}, "notes_on_the_results": {"notes": ["Through its 9 S, Ra shares a face with 1 P, edges with 2 Ra and 3 P, and corners with 8 Ra. Through its 4 S, P shares a face with 1 Ra, and edges with 3 Ra. That count leaves out K.", "The relaxed crystal is itself among the listed phases, one built by analogy with a form of KBaPS₄.", "No moments survive from a start with parallel spins.", "The band gap is direct, at Γ. The valence bands are as high at a point near k = (0, 0, 0.17), to within 0.01 eV. Here k is in the reciprocal axes of the conventional cell."]}, "run_times": {"relaxation_and_ground_state": ["The learned potential PET-MAD, first guess at the structure, which DFT may not use (28 atoms): 15 s on 4 vCPUs (AMD EPYC).", "r²SCAN+rVV10 single point, 2 runs (28 atoms): 37 s (54 k-points) and 45 s (12 k-points, spin-polarised) on 16 vCPUs (Intel Xeon).", "r²SCAN+rVV10 single point (28 atoms, 12 k-points): 92 s on 4 vCPUs (Intel Xeon).", "r²SCAN+rVV10 relaxation (28 atoms, 12 k-points, 11 steps): 3.6 min on 16 vCPUs (Intel Xeon).", "r²SCAN+rVV10 single point with band energies, 2 runs (28 atoms, 12 k-points): 23 s (bands at 4 k-points) and 77 s (bands at 47 k-points) on 16 vCPUs (Intel Xeon).", "r²SCAN+rVV10+SOC single point with band energies (28 atoms, 12 k-points, bands at 13 k-points): 6.6 min on 16 vCPUs (Intel Xeon).", "Together these used 3.7 vCPU-hours."]}}